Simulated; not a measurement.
{"formula": "PbMgGe2Cl8", "space_group": "P-1", "property": "refractive index and optical absorption", "method": {"name": "r²SCAN with spin–orbit coupling, by independent particles, with the shift that would give HSE06's gap without the coupling, and without excitons, local fields or phonons", "program": "dft", "known_error": "In our tests it missed 15 measured gaps of compounds of Tl, Pb or Bi by 0.4 eV on average, mostly too low, and eight refractive indices were 4% too high."}, "notes": ["Each transition is smeared by 0.1 eV, which limits how well an onset is placed.", "Local fields would lower the index and the absorption most for light polarised perpendicular to its layers. In our tests on four layered semiconductors, that index less the one within the layers was 0.2 to 0.6 too high, so a large birefringence may be half the real one, and a small one many times too small or of the wrong sign.", "In our tests on five halides of Tl or Pb, HSE06's gap with the coupling was 0.4 to 1.0 eV narrower than the measured one.", "The remaining notes are on the crystal's structure and ground state.", "Without spin–orbit coupling, the gap in r²SCAN+rVV10 of a halide of Tl or Pb is typically about 10% too narrow.", "With spin–orbit coupling a gap in r²SCAN+rVV10 is usually too narrow, so it needn't be nearer the real one than the gap without."], "caution": "The crystal's structure or ground state is in some doubt; see the notes after the results.", "structure": {"cell": {"a": 5.865, "b": 6.824, "c": 8.005, "alpha": 91.13, "beta": 94.82, "gamma": 93.5}, "sites": [["Pb", "1a", 0, 0, 0], ["Mg", "1b", 0, 0, 0.5], ["Ge", "2i", 0.4761, 0.5793, 0.27], ["Cl", "2i", 0.2095, 0.1903, 0.2989], ["Cl", "2i", 0.2042, 0.6925, 0.4421], ["Cl", "2i", 0.3047, 0.0927, 0.7393], ["Cl", "2i", 0.2635, 0.6466, 0.0187]], "relaxed_in": "r²SCAN+rVV10", "starting_structure": "a calculated one from the Alexandria database"}, "values": {"refractive_index_at_long_wavelengths": 1.99, "electronic_permittivity": 3.96, "refractive_index_at_589_nm": 2.06, "refractive_index_at_589_nm_by_polarisation": {"at 39° from a": 2.02, "at 37° from b": 2.07, "at 20° from c": 2.1}, "birefringence_at_long_wavelengths": 0.077, "birefringence_at_589_nm": 0.084, "abbe_number": 19, "onset_of_direct_absorption_at_1_per_μm_eV": 3.88, "onset_above_band_gap_eV": 0.15, "onset_of_direct_absorption_at_10_per_μm_eV": 4.02, "direct_absorption_at_589_nm_per_μm": 0, "efficiency_of_an_ideal_solar_cell_0.5_μm_thick_by_direct_absorption_percent": 0.1}, "ground_state": {"method": "r²SCAN+rVV10", "program": "dft", "energy_above_hull_meV_per_atom": 65, "magnetic_order": "none"}, "notes_on_the_results": {"notes": ["Every transition is moved up by 0.58 eV, which without the coupling would make the least direct gap 4.43 eV, as in HSE06. The coupling narrows r²SCAN's least direct gap by 0.55 eV, to 3.31 eV, which the shift makes 3.88 eV. It narrows r²SCAN's band gap by 0.55 eV, and the same change turns the 4.29 eV in HSE06 into 3.74 eV.", "The polarisations' onsets lie close together: their spread, from where one reaches 1 per μm to where all do, is 0.03 eV.", "Up to 11 eV, the mean ε₂, smoothed by 0.1 eV, has peaks of 5.4 at 5.7 eV and 5.2 at 6.5 eV.", "Without the coupling, by the same functional and shift, absorption would reach 1 per μm at 4.44 eV, which is 0.15 eV above its band gap of 4.29 eV; the index at 589 nm would be 2.04; the Abbe number would be 21.5; a film's efficiency would be 0.0%.", "The remaining notes are on the crystal's structure and ground state.", "The crystal's relaxation moved far from the starting structure."]}, "run_times": {"this_property": ["r²SCAN single point (12 atoms, 32 k-points): 12 s on 4 vCPUs (Intel Xeon).", "r²SCAN single point (12 atoms, 120 k-points): 14 s on 16 vCPUs (Intel Xeon).", "r²SCAN single point with band energies, 2 runs (12 atoms, 32 k-points): 10 s (bands at 131 k-points) and 11 s (bands at 39 k-points) on 16 vCPUs (Intel Xeon).", "r²SCAN single point with band energies (12 atoms, 32 k-points, bands at 30 k-points): 20 s on 4 vCPUs (Intel Xeon).", "HSE06 single point with band energies (12 atoms, 20 k-points, bands at 9 k-points): 26 s on 16 vCPUs (Intel Xeon).", "r²SCAN+SOC single point with band energies (12 atoms, 32 k-points, with a search for the band edges over many further k-points): 18 s on 16 vCPUs (Intel Xeon).", "r²SCAN+SOC single point with independent-particle optics (12 atoms, 60 k-points, 480-point k-mesh for the optics, 224 bands): 8.0 min on 16 vCPUs (Intel Xeon).", "r²SCAN single point with independent-particle optics (12 atoms, 60 k-points, 480-point k-mesh for the optics, 112 bands): 81 s on 16 vCPUs (Intel Xeon).", "r²SCAN single point with independent-particle optics (12 atoms, 60 k-points, 112 bands, k·p interpolation between the k-points): 1.9 min on 4 vCPUs (Intel Xeon).", "Together these used 3.0 vCPU-hours."]}}